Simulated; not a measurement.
{"material": "amorphous Si₀.₈Y₀.₂O₁.₉ on GaN", "family": "amorphous insulators on GaN and silicon carbide", "design": {"channel": "GaN", "host": "Si", "guest": "Y", "share": 0.2, "nitrogen": 0}, "what": "one cell of amorphous Si₀.₈Y₀.₂O₁.₉", "formula": "Y8O76Si32", "method": "Quenched from the melt with the learned potential PET-MAD, which also gave the vibrations, and relaxed with its cell in r²SCAN (our DFT code). The gap with vibrations is from one snapshot, so its difference from the gap at rest is noisy. A gap is at Γ. It passes over one filled level for every 20 anions, and up to as many empty ones that are spread over fewer than ten atoms. The optical permittivity is from r²SCAN in VASP.", "check_against_measurements": {"summary": "Barriers for holes were compared with 18 photoemission values from three groups, mostly of simple oxides on GaN. A change of insulator within one group's values was 0.63 eV off, against 1.03 eV for predicting no change, but among the metal oxides alone it was hardly better than predicting no change. Barriers for electrons failed the same check (1.6 eV off, no better than no change), and oxynitrides, the interface's own dipole and the other properties are unchecked.", "properties": {"barrier for holes": {"bar": "missed, with an error in a change of 0.63 eV, where 0.5 was allowed and predicting no change gives 1.03", "least_change_taken_as_resolved": "0.65 eV"}}, "failed": {"barrier for electrons": "an error in a change of 1.63 eV, against a bar of 0.50 and 1.60 for predicting no change"}}, "known_limit": "Against 12 measured cases on GaN and SiC, ten of this method's conduction edges were within about 0.8 eV, as often high as low. MgO's was about 3 eV too low, and that of an oxide of Al and Ti 1.5 eV too high. So a change in the barrier for electrons between insulators was no better than predicting none.", "caveats": ["By our own rule, a cell is partly crystallised if its cations' strongest Bragg peak is over half a perfect crystal's. Glassy ones have 0.15 to 0.4 of it, and some lie between.", "The hybrid's gaps of these glasses can miss those of real films by about 2 eV either way. Silica's is 9.9 eV against a measured 8.9 (Afanas'ev and Stesmans, 2000), and MgO's barriers on GaN are 2.3 eV for holes and 0.1 for electrons, against a measured 1.2 and 2.8 (Supardan and colleagues, 2019)."], "quench_ps": 13.8, "partly_crystallised": false, "density_g_cm3": 2.714, "optical_permittivity_zz": 2.404, "gap_ev": {"r2scan": 5.471, "hse06": 6.517, "dielectric_dependent_pbe0": 8.894, "dielectric_dependent_pbe0_with_vibrations": 8.76}, "cations": {"Si": {"anions_around": 4.031, "median_bond_angstrom": 1.623}, "Y": {"anions_around": 5.75, "median_bond_angstrom": 2.264}}, "largest_force_left_ev_angstrom": 0.054, "structure_from_learned_potential": {"lattice_angstrom": [[12.076, 0.0, 0.0], [0.0, 12.076, 0.0], [0.0, 0.0, 12.076]], "sites_fractional": [["O", 0.5303, 0.2512, 0.1737], ["O", 0.2754, 0.0383, 0.8187], ["O", 0.8748, 0.9016, 0.9383], ["O", 0.9922, 0.8374, 0.3273], ["O", 0.6111, 0.2565, 0.755], ["O", 0.4267, 0.1398, 0.7036], ["O", 0.9762, 0.5283, 0.6099], ["Y", 0.6328, 0.4257, 0.6816], ["O", 0.5103, 0.3783, 0.5634], ["O", 0.6704, 0.0309, 0.311], ["O", 0.3202, 0.4055, 0.7294], ["O", 0.7231, 0.1994, 0.0885], ["O", 0.012, 0.2141, 0.1671], ["O", 0.4564, 0.8303, 0.7098], ["Si", 0.301, 0.5452, 0.7396], ["O", 0.6694, 0.7964, 0.7804], ["Si", 0.2492, 0.5328, 0.3932], ["Si", 0.4117, 0.7392, 0.6212], ["O", 0.1374, 0.374, 0.6165], ["O", 0.2656, 0.6508, 0.3381], ["O", 0.9846, 0.0277, 0.7149], ["Y", 0.8223, 0.3349, 0.4281], ["Y", 0.2891, 0.494, 0.0202], ["Si", 0.7297, 0.6298, 0.0853], ["Si", 0.5998, 0.2349, 0.0615], ["O", 0.8073, 0.5583, 0.1674], ["Si", 0.5649, 0.007, 0.9771], ["O", 0.876, 0.11, 0.8882], ["O", 0.5293, 0.9607, 0.4611], ["Si", 0.9939, 0.3517, 0.8394], ["Si", 0.032, 0.3277, 0.0917], ["Si", 0.2829, 0.7233, 0.2271], ["O", 0.9673, 0.9628, 0.5039], ["O", 0.9788, 0.2422, 0.7613], ["O", 0.8041, 0.7269, 0.0313], ["O", 0.8942, 0.4678, 0.3444], ["Si", 0.0364, 0.7665, 0.2212], ["O", 0.7965, 0.9203, 0.1504], ["O", 0.5345, 0.4639, 0.8327], ["O", 0.1852, 0.5749, 0.6773], ["Y", 0.4533, 0.287, 0.8418], ["O", 0.6656, 0.1247, 0.5196], ["Si", 0.9816, 0.9219, 0.6324], ["O", 0.1674, 0.3372, 0.0756], ["O", 0.5088, 0.3825, 0.3473], ["Si", 0.5927, 0.8412, 0.488], ["O", 0.6974, 0.268, 0.3151], ["O", 0.1293, 0.248, 0.3574], ["O", 0.6755, 0.8855, 0.5883], ["Si", 0.5396, 0.8282, 0.8144], ["Si", 0.25, 0.3019, 0.3305], ["Si", 0.9224, 0.527, 0.23], ["Si", 0.8653, 0.4825, 0.6721], ["O", 0.3686, 0.3257, 0.0239], ["O", 0.2563, 0.1331, 0.0301], ["O", 0.531, 0.927, 0.0759], ["O", 0.2178, 0.196, 0.6657], ["Si", 0.2059, 0.3214, 0.7262], ["O", 0.1688, 0.9103, 0.4411], ["O", 0.3962, 0.7923, 0.2228], ["Si", 0.2205, 0.1293, 0.8999], ["Si", 0.1074, 0.5025, 0.595], ["O", 0.6983, 0.0166, 0.9713], ["O", 0.0007, 0.6377, 0.2368], ["O", 0.753, 0.9886, 0.7622], ["O", 0.1015, 0.8621, 0.6402], ["Si", 0.2788, 0.253, 0.0883], ["Si", 0.985, 0.1195, 0.8111], ["O", 0.9061, 0.4412, 0.7967], ["O", 0.5074, 0.7445, 0.5273], ["O", 0.1673, 0.7904, 0.2123], ["O", 0.591, 0.3455, 0.9866], ["O", 0.7584, 0.5579, 0.687], ["Y", 0.4623, 0.7139, 0.0704], ["O", 0.2799, 0.9957, 0.6065], ["Si", 0.0457, 0.9389, 0.3954], ["O", 0.8107, 0.3766, 0.6021], ["Y", 0.796, 0.1165, 0.2204], ["O", 0.2346, 0.4335, 0.2998], ["O", 0.5121, 0.1641, 0.3704], ["Y", 0.632, 0.8662, 0.2252], ["O", 0.1391, 0.5342, 0.4684], ["O", 0.2945, 0.2379, 0.2204], ["O", 0.471, 0.5309, 0.0336], ["O", 0.9752, 0.3219, 0.9708], ["O", 0.265, 0.2473, 0.8505], ["Si", 0.3016, 0.0932, 0.6947], ["O", 0.2934, 0.572, 0.868], ["O", 0.1222, 0.3843, 0.8219], ["Si", 0.8006, 0.0018, 0.8912], ["O", 0.6293, 0.6954, 0.1464], ["Si", 0.863, 0.8433, 0.0605], ["O", 0.5297, 0.1411, 0.9837], ["O", 0.6824, 0.5477, 0.9891], ["O", 0.5345, 0.9623, 0.8515], ["O", 0.9922, 0.4383, 0.1527], ["O", 0.9848, 0.817, 0.1084], ["Si", 0.2131, 0.8868, 0.5664], ["Si", 0.7486, 0.8656, 0.6974], ["Si", 0.5634, 0.2687, 0.302], ["Si", 0.5971, 0.0715, 0.4184], ["O", 0.3982, 0.6169, 0.676], ["Si", 0.0327, 0.1779, 0.2997], ["O", 0.6588, 0.7996, 0.3838], ["O", 0.294, 0.7815, 0.5725], ["O", 0.0502, 0.0449, 0.3102], ["O", 0.4994, 0.7479, 0.9068], ["O", 0.3323, 0.2953, 0.4357], ["O", 0.0887, 0.1104, 0.8949], ["Y", 0.6018, 0.1005, 0.6825], ["Si", 0.4312, 0.389, 0.4595], ["O", 0.8777, 0.8415, 0.6691], ["O", 0.9112, 0.1981, 0.3509], ["Si", 0.5705, 0.4793, 0.9613], ["O", 0.3613, 0.5046, 0.4621], ["O", 0.2927, 0.6403, 0.1197]]}, "structure_after_r2scan": {"lattice_angstrom": [[12.022, -0.06, -0.114], [-0.06, 11.791, 0.065], [-0.114, 0.065, 12.198]], "sites_fractional": [["O", 0.5259, 0.2418, 0.1757], ["O", 0.2727, 0.0334, 0.8258], ["O", 0.8757, 0.9083, 0.9423], ["O", 0.9983, 0.8301, 0.3341], ["O", 0.6122, 0.2645, 0.7604], ["O", 0.4247, 0.1438, 0.7153], ["O", 0.9782, 0.535, 0.6051], ["Y", 0.6319, 0.4358, 0.6841], ["O", 0.5165, 0.3761, 0.5609], ["O", 0.6713, 0.0252, 0.3175], ["O", 0.3202, 0.4059, 0.7334], ["O", 0.7186, 0.1955, 0.0914], ["O", 0.0046, 0.2126, 0.1678], ["O", 0.4649, 0.832, 0.6956], ["Si", 0.3014, 0.5475, 0.744], ["O", 0.6708, 0.7897, 0.7784], ["Si", 0.2541, 0.5379, 0.3939], ["Si", 0.4157, 0.7337, 0.6149], ["O", 0.1362, 0.3763, 0.6199], ["O", 0.2738, 0.6579, 0.3366], ["O", 0.9887, 0.0267, 0.7125], ["Y", 0.819, 0.3416, 0.4274], ["Y", 0.2858, 0.4979, 0.0225], ["Si", 0.7288, 0.634, 0.0881], ["Si", 0.595, 0.2325, 0.0645], ["O", 0.8036, 0.5618, 0.1747], ["Si", 0.5634, 0.0058, 0.9679], ["O", 0.8706, 0.1162, 0.8731], ["O", 0.5317, 0.9397, 0.4524], ["Si", 0.9952, 0.357, 0.838], ["Si", 0.027, 0.3268, 0.0897], ["Si", 0.2901, 0.7323, 0.2263], ["O", 0.9673, 0.9579, 0.5067], ["O", 0.9858, 0.2467, 0.7577], ["O", 0.8082, 0.7298, 0.0352], ["O", 0.9033, 0.4695, 0.3435], ["Si", 0.0421, 0.7729, 0.2221], ["O", 0.7868, 0.9258, 0.1497], ["O", 0.5345, 0.469, 0.8351], ["O", 0.187, 0.581, 0.6786], ["Y", 0.4517, 0.2899, 0.8459], ["O", 0.6581, 0.1116, 0.5278], ["Si", 0.9857, 0.9165, 0.6344], ["O", 0.1633, 0.3359, 0.0789], ["O", 0.5045, 0.3784, 0.3452], ["Si", 0.5994, 0.8201, 0.4818], ["O", 0.6939, 0.2656, 0.3174], ["O", 0.1273, 0.2508, 0.3561], ["O", 0.6874, 0.861, 0.5785], ["Si", 0.5414, 0.8246, 0.8055], ["Si", 0.25, 0.3026, 0.3315], ["Si", 0.9244, 0.5293, 0.228], ["Si", 0.8666, 0.491, 0.6679], ["O", 0.3648, 0.3268, 0.0288], ["O", 0.2525, 0.1287, 0.0347], ["O", 0.5288, 0.9209, 0.0631], ["O", 0.2135, 0.1936, 0.6722], ["Si", 0.2032, 0.3218, 0.7309], ["O", 0.1714, 0.9177, 0.4456], ["O", 0.4074, 0.8002, 0.2213], ["Si", 0.217, 0.1254, 0.905], ["Si", 0.1098, 0.5079, 0.594], ["O", 0.6959, 0.0207, 0.9586], ["O", 0.0084, 0.6394, 0.2275], ["O", 0.7538, 0.9821, 0.7544], ["O", 0.1068, 0.857, 0.6412], ["Si", 0.2756, 0.2509, 0.0925], ["Si", 0.9855, 0.1203, 0.8068], ["O", 0.9076, 0.4478, 0.792], ["O", 0.511, 0.7244, 0.524], ["O", 0.1735, 0.8012, 0.2129], ["O", 0.5856, 0.3473, 0.992], ["O", 0.7618, 0.5708, 0.6822], ["Y", 0.4594, 0.7235, 0.0588], ["O", 0.2864, 0.9928, 0.6149], ["Si", 0.0456, 0.938, 0.4004], ["O", 0.8076, 0.3837, 0.6001], ["Y", 0.794, 0.112, 0.2235], ["O", 0.2368, 0.4377, 0.3011], ["O", 0.5094, 0.1544, 0.3727], ["Y", 0.6123, 0.8644, 0.2309], ["O", 0.1459, 0.5405, 0.4697], ["O", 0.2929, 0.2365, 0.2238], ["O", 0.469, 0.5355, 0.0328], ["O", 0.974, 0.3229, 0.967], ["O", 0.261, 0.2466, 0.8551], ["Si", 0.3003, 0.0917, 0.7039], ["O", 0.2938, 0.5763, 0.8704], ["O", 0.1243, 0.3919, 0.8247], ["Si", 0.7993, 0.0025, 0.8834], ["O", 0.6255, 0.7002, 0.1408], ["Si", 0.8605, 0.8521, 0.0655], ["O", 0.5244, 0.1402, 0.9814], ["O", 0.6834, 0.5501, 0.9917], ["O", 0.5334, 0.9614, 0.8427], ["O", 0.9855, 0.439, 0.1474], ["O", 0.9841, 0.8342, 0.1169], ["Si", 0.2171, 0.8855, 0.5682], ["Si", 0.7528, 0.8542, 0.6934], ["Si", 0.5594, 0.2621, 0.3032], ["Si", 0.5954, 0.0603, 0.4223], ["O", 0.4018, 0.6142, 0.6799], ["Si", 0.0276, 0.1805, 0.3008], ["O", 0.6586, 0.7777, 0.376], ["O", 0.298, 0.7777, 0.5652], ["O", 0.0433, 0.0444, 0.3129], ["O", 0.4958, 0.7416, 0.894], ["O", 0.3314, 0.293, 0.438], ["O", 0.0843, 0.1067, 0.8973], ["Y", 0.6002, 0.106, 0.6912], ["Si", 0.4335, 0.3875, 0.4591], ["O", 0.8844, 0.8328, 0.6748], ["O", 0.908, 0.2021, 0.3527], ["Si", 0.5687, 0.4838, 0.9633], ["O", 0.3668, 0.5071, 0.4628], ["O", 0.2937, 0.6502, 0.1184]]}, "run_times": ["r²SCAN and HSE06 on the channel's crystal in our DFT code (4 atoms): 11 s on 16 vCPUs (Intel Xeon).", "melt, quench and vibrations of the glass with PET-MAD, 6 runs (116 atoms): 2,917 to 3,143 s each on 4 vCPUs (AMD EPYC).", "r²SCAN relaxation of the glass in our DFT code, 6 runs (116 atoms): 120 to 729 s each on 16 vCPUs (AMD EPYC, Intel Xeon).", "levels of the glass in our DFT code, once with HSE06 and twice with dielectric-dependent PBE0, 6 runs (116 atoms): 244 to 573 s each on 16 vCPUs (AMD EPYC, Intel Xeon).", "melt and quench of the insulator on the channel with PET-MAD, 10 runs (293 atoms): 871 to 1,643 s each on 16 vCPUs (AMD EPYC, Intel Xeon).", "r²SCAN relaxation of the stack in our DFT code, 10 runs (383 atoms): 288 to 1,454 s each on 16 vCPUs (AMD EPYC, Intel Xeon)."]}